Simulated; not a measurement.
{"formula": "PtTe", "space_group": "R-3m", "property": "sound speeds, the Debye temperature, and rough estimates of the thermal conductivity", "method": {"name": "Christoffel's equation for sound, starting from the crystal as relaxed in rVV10", "program": "VASP 6.6.1", "run_in": "rVV10", "by_quantity": ["Debye temperature, longitudinal speed of sound, transverse speed of sound: rVV10, from the elastic constants"], "in_general": "The elastic constants, from strained cells in the ground state's own method, give the speeds and the Debye temperature. Cahill's model gives the conductivity of a glass, and Slack's formula a rough one for the crystal, with no scattering calculated and the anharmonicity guessed from Poisson's ratio. In our test on 51 measured crystals, with r²SCAN's elastic constants, Slack's was typically off by a factor of 2.6, either way. The ground state's own program gives the stresses. Our own scripts fit the elastic constants to them, and apply the published formulas."}, "caution": "Some of these results are doubtful; see the notes after them.", "structure": {"cell": {"a": 4.049, "c": 20.784}, "sites": [["Pt", "6c", 0, 0, 0.1301], ["Te", "6c", 0, 0, 0.4023]], "relaxed_in": "rVV10", "starting_structure": "a measured one from the Crystallography Open Database"}, "values": {"longitudinal_sound_speed_of_a_polycrystal_in_km/s": 2.93, "shear_sound_speed_of_a_polycrystal_in_km/s": 1.49, "Debye_mean_of_the_sound_speeds_in_km/s": 1.63, "highest_sound_speed_in_any_direction_in_km/s": 3.46, "lowest_sound_speed_in_any_direction_in_km/s": 1.18, "acoustic_impedance_of_a_polycrystal_in_MRayl": 31.9, "Debye_temperature_from_the_elastic_constants_in_K": 167, "least_lattice_thermal_conductivity_at_300_K_by_Cahill's_model_in_W/(m_K)": 0.38, "lattice_thermal_conductivity_at_300_K_by_Slack's_formula_in_W/(m_K)": null}, "notes_on_the_results": {"notes": ["Sound, from the elastic constants by VASP's rVV10: in a polycrystal 2.93 km/s lengthwise and 1.49 in shear, from a bulk modulus of 61.3 GPa, a shear modulus of 24.3 GPa and a density of 10.89 g/cm³. Its acoustic impedance is 31.9 MRayl.", "The three waves' speeds in km/s are 3.38, 1.91 and 1.18 along a; 2.40, 1.45 and 1.45 along c. Over all directions they range from 1.18 to 3.46.", "Debye temperature: 167 K, from a mean speed of 1.63 km/s, which is over the single crystal's directions and weights the slowest waves most.", "Cahill's model gives 0.38 W/(m K) at 300 K for the conductivity that its lattice would have as a glass, which is roughly the least that it could have.", "In rVV10 it is a metal, whose electrons carry and scatter heat, so Slack's estimate is left out.", "A strain moves atoms by up to 0.06 Å, so a constant may depend on the strain's size."]}, "run_times": {"this_calculation": ["The learned potential PET-OMat, finite-difference Hessian to precondition DFT's relaxation, 5 runs (4 atoms): 9 to 13 s each on 4 vCPUs (AMD EPYC), summing to 52 s.", "VASP, rVV10 relaxation in a fixed cell for the elastic constants, 5 runs (4 atoms, 18×18×18 k-mesh): from 8.8 min (3 steps) to 3.3 h (4 steps) on 16 vCPUs, summing to 5.7 h.", "VASP, rVV10 single point for the elastic constants (4 atoms, 18×18×18 k-mesh): 4.3 min on 16 vCPUs (AMD EPYC).", "Together these used 93 vCPU-hours."]}}